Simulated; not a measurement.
{"material": "amorphous AlSmO₃ on InAs", "family": "amorphous insulators on silicon, germanium and other cubic channels", "design": {"channel": "InAs", "host": "Sm", "guest": "Al", "share": 0.5, "nitrogen": 0}, "what": "one periodic stack of amorphous AlSmO₃ and InAs(001), with two interfaces", "formula": "Al32In48Sm32As40O108", "method": "A stack is periodic, with two abrupt interfaces on InAs(001), and has no native oxide, interlayer, hydrogen or fixed charge. Both of the channel's faces end in In. The insulator has just enough extra anions to take the electrons of the faces' cut bonds. The insulator was melted and quenched between the faces by the learned potential PET-MAD, with every mass set to 25 u, under restraints that keep the channel whole, its back bonds free of anions, the anions apart and the film unpolarised. Then r²SCAN relaxed it for up to about eight steps at one k-point, with the channel's inner planes held, and lined up the two sides by the potentials at their atoms. The insulator's edges are medians over 6 cells of the glass alone, which PET-MAD quenched and r²SCAN relaxed. They are from PBE0 with 1/ε∞ of exact exchange, in one snapshot of PET-MAD's zero-point and 300 K vibrations. The channel's edges are HSE06's at r²SCAN's lattice, with the valence edge raised as spin–orbit coupling raises r²SCAN's. The code is our DFT code, but for the channel's lattice and spin–orbit shift and the glass's ε∞, which are VASP's.", "check_against_measurements": {"summary": "This method failed its check, against internal photoemission from one group on 12 channels and photoemission from seven groups on silicon. Between channels, a change in the insulator's conduction edge over the channel's valence edge was 0.68 eV off (root mean square), where 0.5 was allowed and predicting no change gives 0.70. A change of insulator was 0.69 eV off for electrons, against 0.64, and 0.87 for holes, against 0.92. Without silica, both were about twice as far off as predicting no change. Against internal photoemission, the conduction edges of insulators other than silica lay 0.5 eV too low on silicon, on average, and 0.5 eV too high on germanium. Barriers for holes were 0.7 eV too high on average, and Al₂O₃'s and HfO₂'s on silicon 0.9 to 2.3 eV too high. Nine of the alloy channels weren't compared, SiGe among them. The channel's gap, which the barrier for electrons subtracts, is unchecked, as are the density, the permittivity and the bonds.", "properties": {}}, "known_limit": "Where our DFT code holds a lanthanide's 4f shell in the core, it uses pslibrary's PAW files with an added f projector. That projector was set by agreement with VASP, so a repeat in VASP isn't wholly independent.", "caveats": ["The potential feels no long-range field, and it sets where the ions near the interface end up, and so the interface's dipole. Melting eight pairs again in r²SCAN moved their mean barriers by up to 0.7 eV, and the standard errors leave that out.", "A stack has a gap if r²SCAN gives it over 0.3 eV at its one k-point. The others are averaged in, and the mean is unsound if they are the majority.", "The learned potential treated Sm as Y. DFT has Sm with its 4f shell in the core, so the edges leave out any 4f levels.", "By our own rule, a cell is partly crystallised if its cations' strongest Bragg peak is over half a perfect crystal's. Glassy ones have 0.15 to 0.4 of it, and some lie between.", "The hybrid's gaps of these glasses can miss those of real films by about 2 eV either way. Silica's is 9.9 eV against a measured 8.9 (Afanas'ev and Stesmans, 2000)."], "against_photoemission": "This very pair wasn't compared. In the check's Al₂O₃ on InAs, the insulator's conduction edge over the channel's valence edge is 0.26 eV above one group's measured value, and the barrier for holes is 0.80 eV above what follows from that group's gap of the insulator. This design may miss by another amount.", "this_stack": {"electron_barrier_ev": 3.438, "hole_barrier_ev": 2.553, "r2scan_gap_at_one_k_point_ev": 1.398}, "mean_of_all_stacks": {"electron_barrier_ev": 3.504, "hole_barrier_ev": 2.487, "percent_with_a_gap": 100.0}, "partly_crystallised": false, "strongest_bragg_peak_of_the_cations": 0.242, "mean_atom_of_the_channel_faces": {"bonds_to_insulator_anions": 2.25, "bonds_to_insulator_cations": 0.25, "bonds_along_the_face": 0.0, "share_with_under_four_bonds": 0.0}, "largest_force_left_ev_angstrom": 0.393, "quench_ps": 13.8, "structure_from_learned_potential": {"lattice_angstrom": [[12.219, 0.0, 0.0], [0.0, 12.219, 0.0], [0.0, 0.0, 33.409]], "sites_fractional": [["In", 0.0305, 0.0475, 0.4617], ["In", 0.2656, 0.2422, 0.4628], ["In", 0.0214, 0.5084, 0.4651], ["In", 0.2708, 0.8222, 0.4581], ["In", 0.5111, 0.996, 0.4423], ["In", 0.7157, 0.224, 0.4505], ["In", 0.5136, 0.5217, 0.4471], ["In", 0.7458, 0.7346, 0.4559], ["As", 0.1382, 0.3765, 0.4184], ["As", 0.3777, 0.1323, 0.4085], ["As", 0.1183, 0.8966, 0.4125], ["As", 0.3654, 0.6491, 0.4149], ["As", 0.6221, 0.3766, 0.4045], ["As", 0.8818, 0.1364, 0.4128], ["As", 0.6428, 0.8651, 0.4064], ["As", 0.8904, 0.6209, 0.4142], ["In", 0.0078, 0.261, 0.367], ["In", 0.2517, 0.0048, 0.3643], ["In", 0.0026, 0.7522, 0.3667], ["In", 0.2528, 0.506, 0.3684], ["In", 0.4995, 0.2522, 0.3618], ["In", 0.7616, 0.0066, 0.3652], ["In", 0.4993, 0.7491, 0.3647], ["In", 0.758, 0.505, 0.3654], ["As", 0.125, 0.125, 0.32], ["As", 0.375, 0.375, 0.32], ["As", 0.125, 0.625, 0.32], ["As", 0.375, 0.875, 0.32], ["As", 0.625, 0.125, 0.32], ["As", 0.875, 0.375, 0.32], ["As", 0.625, 0.625, 0.32], ["As", 0.875, 0.875, 0.32], ["In", 0.0, 0.0, 0.2743], ["In", 0.25, 0.25, 0.2743], ["In", 0.0, 0.5, 0.2743], ["In", 0.25, 0.75, 0.2743], ["In", 0.5, 0.0, 0.2743], ["In", 0.75, 0.25, 0.2743], ["In", 0.5, 0.5, 0.2743], ["In", 0.75, 0.75, 0.2743], ["As", 0.125, 0.375, 0.2286], ["As", 0.375, 0.125, 0.2286], ["As", 0.125, 0.875, 0.2286], ["As", 0.375, 0.625, 0.2286], ["As", 0.625, 0.375, 0.2286], ["As", 0.875, 0.125, 0.2286], ["As", 0.625, 0.875, 0.2286], ["As", 0.875, 0.625, 0.2286], ["In", 0.0, 0.25, 0.1829], ["In", 0.25, 0.0, 0.1829], ["In", 0.0, 0.75, 0.1829], ["In", 0.25, 0.5, 0.1829], ["In", 0.5, 0.25, 0.1829], ["In", 0.75, 0.0, 0.1829], ["In", 0.5, 0.75, 0.1829], ["In", 0.75, 0.5, 0.1829], ["As", 0.125, 0.125, 0.1371], ["As", 0.375, 0.375, 0.1371], ["As", 0.125, 0.625, 0.1371], ["As", 0.375, 0.875, 0.1371], ["As", 0.625, 0.125, 0.1371], ["As", 0.875, 0.375, 0.1371], ["As", 0.625, 0.625, 0.1371], ["As", 0.875, 0.875, 0.1371], ["In", 0.0027, 0.9989, 0.0909], ["In", 0.2461, 0.2495, 0.0907], ["In", 0.9967, 0.5062, 0.0913], ["In", 0.2494, 0.751, 0.0929], ["In", 0.5, 0.9998, 0.089], ["In", 0.7444, 0.2558, 0.0921], ["In", 0.4989, 0.5047, 0.0915], ["In", 0.7482, 0.7515, 0.0889], ["As", 0.1344, 0.3938, 0.0459], ["As", 0.3566, 0.1086, 0.0432], ["As", 0.1241, 0.8651, 0.0457], ["As", 0.3799, 0.6383, 0.0457], ["As", 0.6218, 0.3819, 0.0448], ["As", 0.8784, 0.1351, 0.0501], ["As", 0.6253, 0.8775, 0.0385], ["As", 0.8746, 0.6274, 0.0426], ["In", 0.9929, 0.2791, 0.0079], ["In", 0.2567, 0.951, 0.9913], ["In", 0.997, 0.7533, 0.9938], ["In", 0.2526, 0.5293, 0.9978], ["In", 0.46, 0.2731, 0.0127], ["In", 0.7651, 0.0105, 0.0013], ["In", 0.4786, 0.7652, 0.9936], ["In", 0.7664, 0.4846, 0.998], ["O", 0.5337, 0.2893, 0.8411], ["Al", 0.419, 0.6703, 0.8128], ["O", 0.4926, 0.6875, 0.9382], ["O", 0.9095, 0.4566, 0.5094], ["O", 0.9156, 0.9329, 0.987], ["O", 0.3371, 0.27, 0.519], ["O", 0.8031, 0.1733, 0.8681], ["O", 0.3345, 0.3485, 0.6848], ["Sm", 0.6901, 0.0139, 0.7537], ["O", 0.8539, 0.6175, 0.6344], ["O", 0.2378, 0.8455, 0.5192], ["O", 0.4653, 0.2324, 0.9493], ["O", 0.5927, 0.3788, 0.7205], ["Al", 0.1626, 0.6206, 0.9231], ["Al", 0.6716, 0.2766, 0.5434], ["O", 0.4203, 0.6739, 0.8659], ["Al", 0.3194, 0.2287, 0.7871], ["O", 0.0869, 0.3295, 0.8559], ["Al", 0.0894, 0.3023, 0.7463], ["Al", 0.6298, 0.0781, 0.5268], ["Al", 0.422, 0.5867, 0.9096], ["O", 0.0929, 0.0295, 0.5641], ["O", 0.6426, 0.8526, 0.8714], ["Al", 0.1399, 0.8968, 0.5546], ["O", 0.4148, 0.8976, 0.4774], ["Sm", 0.4617, 0.1234, 0.8436], ["Al", 0.4293, 0.3777, 0.5354], ["Sm", 0.5276, 0.6852, 0.6141], ["O", 0.5561, 0.0765, 0.8952], ["Al", 0.5898, 0.1747, 0.9321], ["Sm", 0.7082, 0.0252, 0.8603], ["O", 0.2907, 0.5562, 0.9298], ["O", 0.7436, 0.8015, 0.7502], ["O", 0.1934, 0.8474, 0.5997], ["O", 0.4277, 0.4809, 0.4977], ["O", 0.8424, 0.9047, 0.5772], ["O", 0.7987, 0.1467, 0.7834], ["Sm", 0.3164, 0.6022, 0.534], ["Al", 0.5786, 0.3774, 0.8806], ["Sm", 0.8272, 0.2478, 0.9263], ["Al", 0.2021, 0.7121, 0.6227], ["Sm", 0.3201, 0.4702, 0.7413], ["O", 0.0308, 0.8162, 0.5346], ["Sm", 0.7866, 0.2899, 0.7432], ["O", 0.8054, 0.9382, 0.8135], ["O", 0.53, 0.5023, 0.6334], ["O", 0.665, 0.5887, 0.7822], ["Al", 0.013, 0.014, 0.9624], ["O", 0.2592, 0.7859, 0.6683], ["O", 0.7051, 0.1186, 0.9571], ["O", 0.8111, 0.6315, 0.8435], ["Sm", 0.4798, 0.838, 0.8964], ["O", 0.7651, 0.5635, 0.9458], ["Al", 0.3779, 0.3476, 0.9359], ["O", 0.967, 0.7472, 0.9299], ["O", 0.1744, 0.925, 0.7811], ["O", 0.922, 0.1564, 0.6242], ["O", 0.3133, 0.2335, 0.8388], ["Al", 0.0727, 0.8291, 0.911], ["Al", 0.7544, 0.9267, 0.6217], ["Sm", 0.7184, 0.2044, 0.6518], ["O", 0.3889, 0.8846, 0.9598], ["O", 0.0354, 0.3011, 0.9383], ["O", 0.1347, 0.4366, 0.6585], ["O", 0.7781, 0.363, 0.5647], ["O", 0.3116, 0.1293, 0.6866], ["O", 0.6709, 0.581, 0.5761], ["O", 0.683, 0.0507, 0.6214], ["O", 0.8893, 0.3964, 0.8847], ["O", 0.4402, 0.9569, 0.646], ["O", 0.3764, 0.0981, 0.778], ["O", 0.5831, 0.0254, 0.8076], ["O", 0.3795, 0.9329, 0.8498], ["O", 0.4602, 0.4399, 0.9059], ["Sm", 0.0713, 0.5568, 0.7028], ["Sm", 0.993, 0.326, 0.6499], ["O", 0.8518, 0.343, 0.9829], ["O", 0.8472, 0.9277, 0.6637], ["Al", 0.5685, 0.4867, 0.6854], ["O", 0.4326, 0.7216, 0.561], ["O", 0.1882, 0.2181, 0.769], ["O", 0.08, 0.6478, 0.642], ["O", 0.4799, 0.7507, 0.6792], ["Sm", 0.7124, 0.7702, 0.8187], ["O", 0.5285, 0.7587, 0.7945], ["O", 0.0063, 0.2569, 0.5491], ["Sm", 0.902, 0.2777, 0.8288], ["O", 0.9741, 0.4395, 0.5983], ["O", 0.2533, 0.2872, 0.9177], ["Sm", 0.2911, 0.4419, 0.6291], ["Al", 0.0266, 0.0543, 0.8747], ["O", 0.2131, 0.2522, 0.6191], ["Al", 0.7954, 0.5168, 0.6656], ["O", 0.1454, 0.1312, 0.8899], ["Sm", 0.5039, 0.0867, 0.6045], ["O", 0.9122, 0.9917, 0.7426], ["Sm", 0.9607, 0.0712, 0.681], ["O", 0.7702, 0.3931, 0.799], ["O", 0.8072, 0.7676, 0.5128], ["Al", 0.4579, 0.8914, 0.6912], ["Sm", 0.8798, 0.5963, 0.9036], ["O", 0.9504, 0.0732, 0.9197], ["O", 0.9193, 0.9945, 0.5039], ["O", 0.9128, 0.4626, 0.6887], ["O", 0.5579, 0.1864, 0.5511], ["Sm", 0.7287, 0.4942, 0.5164], ["O", 0.409, 0.3193, 0.7643], ["O", 0.6823, 0.5802, 0.6902], ["O", 0.356, 0.3917, 0.985], ["Al", 0.8973, 0.8723, 0.5285], ["Sm", 0.2581, 0.9645, 0.6441], ["O", 0.9532, 0.6376, 0.5653], ["O", 0.059, 0.5327, 0.9053], ["O", 0.7549, 0.1503, 0.5365], ["O", 0.3284, 0.6217, 0.6326], ["Sm", 0.7919, 0.7129, 0.5818], ["O", 0.1187, 0.982, 0.689], ["O", 0.4181, 0.5378, 0.7929], ["O", 0.5617, 0.97, 0.5492], ["O", 0.3091, 0.7532, 0.7936], ["Al", 0.0714, 0.6759, 0.5397], ["Sm", 0.2155, 0.0561, 0.739], ["Al", 0.9824, 0.5789, 0.6124], ["O", 0.1346, 0.644, 0.9748], ["Sm", 0.2188, 0.8549, 0.8384], ["O", 0.7218, 0.4055, 0.6416], ["Al", 0.2342, 0.2444, 0.6716], ["O", 0.3409, 0.4523, 0.5674], ["O", 0.5392, 0.2239, 0.6448], ["O", 0.1441, 0.4344, 0.745], ["O", 0.9877, 0.099, 0.8269], ["O", 0.1808, 0.6478, 0.5728], ["O", 0.1571, 0.1321, 0.489], ["O", 0.96, 0.2958, 0.766], ["O", 0.1744, 0.7396, 0.8926], ["Sm", 0.4356, 0.9168, 0.7822], ["Sm", 0.1965, 0.7939, 0.7342], ["Al", 0.3566, 0.6667, 0.6824], ["O", 0.0307, 0.7249, 0.7282], ["Sm", 0.9197, 0.1054, 0.5621], ["O", 0.6726, 0.8032, 0.618], ["Sm", 0.6044, 0.6976, 0.7341], ["O", 0.3413, 0.9141, 0.723], ["Sm", 0.2023, 0.1722, 0.558], ["Al", 0.6354, 0.4524, 0.6009], ["O", 0.2504, 0.6235, 0.7165], ["Sm", 0.4026, 0.8948, 0.5437], ["Al", 0.9261, 0.3752, 0.5542], ["O", 0.1185, 0.9183, 0.9495], ["Sm", 0.5521, 0.417, 0.7918], ["O", 0.4541, 0.5607, 0.7061], ["O", 0.0629, 0.9159, 0.8694], ["Sm", 0.4794, 0.2281, 0.7054], ["O", 0.6798, 0.3356, 0.4942], ["O", 0.1272, 0.609, 0.4976], ["O", 0.8646, 0.2292, 0.6905], ["O", 0.5554, 0.9136, 0.7286], ["Sm", 0.8913, 0.8265, 0.7167], ["O", 0.6544, 0.1576, 0.7152], ["O", 0.102, 0.23, 0.6969], ["O", 0.6521, 0.2981, 0.915], ["O", 0.6221, 0.0917, 0.474], ["Al", 0.897, 0.0394, 0.793], ["Al", 0.0289, 0.3962, 0.8975], ["O", 0.1053, 0.1226, 0.9789], ["Al", 0.7399, 0.5222, 0.8209], ["O", 0.5688, 0.3902, 0.5584], ["Al", 0.1398, 0.2028, 0.9374], ["Al", 0.2011, 0.252, 0.8677], ["O", 0.6295, 0.4836, 0.8518], ["O", 0.6498, 0.6007, 0.473], ["O", 0.3291, 0.0414, 0.5793]]}, "structure_after_r2scan": {"lattice_angstrom": [[12.219, 0.0, 0.0], [0.0, 12.219, 0.0], [0.0, 0.0, 33.409]], "sites_fractional": [["In", 0.0194, 0.0208, 0.4601], ["In", 0.2497, 0.22, 0.4607], ["In", 0.0272, 0.4975, 0.4595], ["In", 0.2653, 0.8016, 0.4542], ["In", 0.5034, 0.9842, 0.4405], ["In", 0.712, 0.2332, 0.4479], ["In", 0.5286, 0.4916, 0.4524], ["In", 0.7352, 0.7255, 0.4571], ["As", 0.1408, 0.3655, 0.4149], ["As", 0.3709, 0.1207, 0.4073], ["As", 0.1137, 0.8821, 0.4096], ["As", 0.3734, 0.6298, 0.4185], ["As", 0.6207, 0.3715, 0.3991], ["As", 0.8787, 0.1318, 0.4148], ["As", 0.6426, 0.859, 0.4063], ["As", 0.8867, 0.6175, 0.4148], ["In", 0.0028, 0.2544, 0.3671], ["In", 0.2444, 0.997, 0.3636], ["In", 0.9965, 0.7458, 0.3656], ["In", 0.2552, 0.5041, 0.3685], ["In", 0.4907, 0.2432, 0.3615], ["In", 0.7604, 0.0056, 0.3661], ["In", 0.4945, 0.7422, 0.3664], ["In", 0.7586, 0.5056, 0.3648], ["As", 0.125, 0.125, 0.32], ["As", 0.375, 0.375, 0.32], ["As", 0.125, 0.625, 0.32], ["As", 0.375, 0.875, 0.32], ["As", 0.625, 0.125, 0.32], ["As", 0.875, 0.375, 0.32], ["As", 0.625, 0.625, 0.32], ["As", 0.875, 0.875, 0.32], ["In", 0.0, 0.0, 0.2743], ["In", 0.25, 0.25, 0.2743], ["In", 0.0, 0.5, 0.2743], ["In", 0.25, 0.75, 0.2743], ["In", 0.5, 0.0, 0.2743], ["In", 0.75, 0.25, 0.2743], ["In", 0.5, 0.5, 0.2743], ["In", 0.75, 0.75, 0.2743], ["As", 0.125, 0.375, 0.2286], ["As", 0.375, 0.125, 0.2286], ["As", 0.125, 0.875, 0.2286], ["As", 0.375, 0.625, 0.2286], ["As", 0.625, 0.375, 0.2286], ["As", 0.875, 0.125, 0.2286], ["As", 0.625, 0.875, 0.2286], ["As", 0.875, 0.625, 0.2286], ["In", 0.0, 0.25, 0.1829], ["In", 0.25, 0.0, 0.1829], ["In", 0.0, 0.75, 0.1829], ["In", 0.25, 0.5, 0.1829], ["In", 0.5, 0.25, 0.1829], ["In", 0.75, 0.0, 0.1829], ["In", 0.5, 0.75, 0.1829], ["In", 0.75, 0.5, 0.1829], ["As", 0.125, 0.125, 0.1371], ["As", 0.375, 0.375, 0.1371], ["As", 0.125, 0.625, 0.1371], ["As", 0.375, 0.875, 0.1371], ["As", 0.625, 0.125, 0.1371], ["As", 0.875, 0.375, 0.1371], ["As", 0.625, 0.625, 0.1371], ["As", 0.875, 0.875, 0.1371], ["In", 0.0036, 0.9992, 0.0908], ["In", 0.2501, 0.2448, 0.0917], ["In", 0.9952, 0.5073, 0.0921], ["In", 0.2506, 0.7495, 0.0936], ["In", 0.5007, 0.9986, 0.0899], ["In", 0.7497, 0.2503, 0.0919], ["In", 0.5029, 0.4993, 0.0926], ["In", 0.749, 0.7503, 0.0898], ["As", 0.1387, 0.3936, 0.0498], ["As", 0.3543, 0.101, 0.0453], ["As", 0.1228, 0.8615, 0.0482], ["As", 0.3806, 0.6312, 0.0487], ["As", 0.6199, 0.3719, 0.0463], ["As", 0.8844, 0.1355, 0.0469], ["As", 0.6213, 0.87, 0.0406], ["As", 0.8727, 0.6262, 0.044], ["In", 0.9907, 0.2979, 0.01], ["In", 0.25, 0.9477, 0.9929], ["In", 0.0008, 0.7465, 0.9957], ["In", 0.256, 0.5211, 0.0007], ["In", 0.4587, 0.263, 0.0149], ["In", 0.7639, 0.9973, 0.0049], ["In", 0.4716, 0.7576, 0.9961], ["In", 0.7514, 0.4885, 0.0016], ["O", 0.5318, 0.2742, 0.8453], ["Al", 0.4156, 0.6543, 0.8153], ["O", 0.4825, 0.6769, 0.9415], ["O", 0.9279, 0.4367, 0.504], ["O", 0.9134, 0.9208, 0.9907], ["O", 0.3113, 0.2464, 0.5169], ["O", 0.8081, 0.1576, 0.8746], ["O", 0.3111, 0.3336, 0.6852], ["Sm", 0.6845, 0.9947, 0.7534], ["O", 0.8873, 0.5666, 0.646], ["O", 0.2163, 0.8491, 0.5118], ["O", 0.4584, 0.2182, 0.952], ["O", 0.588, 0.3638, 0.72], ["Al", 0.156, 0.602, 0.928], ["Al", 0.6701, 0.2899, 0.5386], ["O", 0.4103, 0.6604, 0.8684], ["Al", 0.3147, 0.2188, 0.7874], ["O", 0.0824, 0.3182, 0.8617], ["Al", 0.0783, 0.2891, 0.7444], ["Al", 0.5964, 0.096, 0.5188], ["Al", 0.4163, 0.5749, 0.9122], ["O", 0.0755, 0.0001, 0.5675], ["O", 0.6473, 0.8402, 0.8754], ["Al", 0.1272, 0.8737, 0.5524], ["O", 0.4075, 0.8801, 0.4737], ["Sm", 0.4501, 0.1068, 0.8467], ["Al", 0.4299, 0.3302, 0.5333], ["Sm", 0.5244, 0.6686, 0.6105], ["O", 0.549, 0.0547, 0.8995], ["Al", 0.5815, 0.1571, 0.9352], ["Sm", 0.7063, 0.0162, 0.8592], ["O", 0.2867, 0.5413, 0.9335], ["O", 0.7361, 0.79, 0.7514], ["O", 0.2106, 0.8179, 0.5908], ["O", 0.4263, 0.4372, 0.4961], ["O", 0.8331, 0.8846, 0.5761], ["O", 0.7874, 0.1291, 0.7891], ["Sm", 0.3133, 0.5614, 0.5298], ["Al", 0.5763, 0.3639, 0.8843], ["Sm", 0.8234, 0.229, 0.9344], ["Al", 0.2, 0.6956, 0.6207], ["Sm", 0.3031, 0.4573, 0.7429], ["O", 0.0205, 0.7807, 0.5404], ["Sm", 0.7862, 0.2794, 0.7423], ["O", 0.8084, 0.9202, 0.8142], ["O", 0.5308, 0.4853, 0.6353], ["O", 0.6622, 0.5727, 0.785], ["Al", 0.0154, 0.9907, 0.9643], ["O", 0.2592, 0.7712, 0.665], ["O", 0.6933, 0.1047, 0.9629], ["O", 0.8151, 0.6113, 0.8454], ["Sm", 0.4805, 0.8338, 0.9001], ["O", 0.7299, 0.5589, 0.9487], ["Al", 0.3737, 0.3351, 0.9385], ["O", 0.9526, 0.7268, 0.9334], ["O", 0.1826, 0.9109, 0.7832], ["O", 0.9075, 0.1418, 0.6199], ["O", 0.3052, 0.2276, 0.8387], ["Al", 0.0575, 0.8043, 0.9122], ["Al", 0.7402, 0.9108, 0.6181], ["Sm", 0.7105, 0.1878, 0.6495], ["O", 0.3853, 0.8805, 0.964], ["O", 0.0383, 0.2762, 0.9451], ["O", 0.1033, 0.4558, 0.6488], ["O", 0.7925, 0.3514, 0.5597], ["O", 0.3, 0.1103, 0.6831], ["O", 0.6889, 0.5736, 0.5861], ["O", 0.6733, 0.0347, 0.616], ["O", 0.8858, 0.3772, 0.8925], ["O", 0.4381, 0.9411, 0.6436], ["O", 0.3682, 0.0881, 0.7777], ["O", 0.5732, 0.0087, 0.8083], ["O", 0.3711, 0.9196, 0.8526], ["O", 0.4568, 0.4276, 0.9089], ["Sm", 0.0389, 0.5497, 0.7017], ["Sm", 0.9786, 0.3046, 0.6463], ["O", 0.8565, 0.3637, 0.9835], ["O", 0.836, 0.9005, 0.6596], ["Al", 0.5595, 0.4734, 0.687], ["O", 0.422, 0.6957, 0.5552], ["O", 0.1868, 0.2189, 0.7671], ["O", 0.0674, 0.6649, 0.6393], ["O", 0.4724, 0.7329, 0.6781], ["Sm", 0.7128, 0.7529, 0.8215], ["O", 0.5245, 0.743, 0.7985], ["O", 0.9967, 0.222, 0.5405], ["Sm", 0.8993, 0.2652, 0.8326], ["O", 0.9959, 0.4038, 0.5897], ["O", 0.2518, 0.2697, 0.9199], ["Sm", 0.2779, 0.4252, 0.6263], ["Al", 0.0242, 0.0371, 0.8764], ["O", 0.1833, 0.2425, 0.6209], ["Al", 0.7923, 0.4851, 0.6718], ["O", 0.145, 0.1151, 0.8899], ["Sm", 0.4867, 0.0774, 0.6011], ["O", 0.9034, 0.9822, 0.7427], ["Sm", 0.9528, 0.0445, 0.6756], ["O", 0.7716, 0.3796, 0.8019], ["O", 0.8075, 0.726, 0.5142], ["Al", 0.4505, 0.8739, 0.689], ["Sm", 0.8641, 0.572, 0.9092], ["O", 0.9571, 0.0584, 0.9234], ["O", 0.9106, 0.9552, 0.5015], ["O", 0.8871, 0.4174, 0.7023], ["O", 0.5247, 0.2133, 0.5374], ["Sm", 0.7619, 0.5152, 0.5216], ["O", 0.4058, 0.3061, 0.7645], ["O", 0.6796, 0.5607, 0.691], ["O", 0.3541, 0.3799, 0.9878], ["Al", 0.8886, 0.8371, 0.5293], ["Sm", 0.2492, 0.9479, 0.6411], ["O", 0.9438, 0.5945, 0.5665], ["O", 0.0533, 0.5096, 0.9154], ["O", 0.7229, 0.1504, 0.5355], ["O", 0.325, 0.606, 0.63], ["Sm", 0.8227, 0.6927, 0.6021], ["O", 0.1086, 0.9487, 0.6911], ["O", 0.4128, 0.5227, 0.7953], ["O", 0.5344, 0.9859, 0.5417], ["O", 0.3069, 0.7324, 0.7934], ["Al", 0.0602, 0.6397, 0.5406], ["Sm", 0.2021, 0.0453, 0.7394], ["Al", 0.0254, 0.5389, 0.6109], ["O", 0.1351, 0.6349, 0.9792], ["Sm", 0.214, 0.8286, 0.8415], ["O", 0.7305, 0.3828, 0.6407], ["Al", 0.2222, 0.2242, 0.6708], ["O", 0.3474, 0.4124, 0.5667], ["O", 0.5264, 0.2151, 0.643], ["O", 0.1208, 0.4241, 0.7411], ["O", 0.9858, 0.0799, 0.8284], ["O", 0.1617, 0.5949, 0.5769], ["O", 0.1453, 0.1056, 0.486], ["O", 0.9577, 0.2635, 0.7679], ["O", 0.158, 0.7134, 0.8945], ["Sm", 0.4207, 0.9004, 0.7821], ["Sm", 0.1876, 0.7812, 0.7314], ["Al", 0.3499, 0.6492, 0.6801], ["O", 0.0191, 0.7088, 0.7352], ["Sm", 0.8915, 0.0811, 0.5571], ["O", 0.6647, 0.7882, 0.6188], ["Sm", 0.5926, 0.6855, 0.7352], ["O", 0.3346, 0.9055, 0.7197], ["Sm", 0.1773, 0.1559, 0.5556], ["Al", 0.6409, 0.4427, 0.6041], ["O", 0.2386, 0.6083, 0.7124], ["Sm", 0.3833, 0.8761, 0.5411], ["Al", 0.9351, 0.3498, 0.5469], ["O", 0.1067, 0.8811, 0.9532], ["Sm", 0.5497, 0.4017, 0.7931], ["O", 0.4436, 0.5445, 0.7064], ["O", 0.0532, 0.8968, 0.8722], ["Sm", 0.4697, 0.209, 0.7059], ["O", 0.6834, 0.3516, 0.4906], ["O", 0.1285, 0.5911, 0.4977], ["O", 0.8582, 0.1945, 0.6905], ["O", 0.546, 0.8888, 0.7279], ["Sm", 0.8853, 0.8129, 0.7181], ["O", 0.6439, 0.1387, 0.7141], ["O", 0.0921, 0.2145, 0.6962], ["O", 0.6457, 0.2804, 0.9186], ["O", 0.6075, 0.1009, 0.4668], ["Al", 0.8926, 0.0272, 0.7937], ["Al", 0.0251, 0.376, 0.9051], ["O", 0.1311, 0.0822, 0.9772], ["Al", 0.7387, 0.5067, 0.8231], ["O", 0.5824, 0.39, 0.5612], ["Al", 0.1433, 0.1781, 0.9391], ["Al", 0.1975, 0.2403, 0.8699], ["O", 0.6323, 0.4686, 0.856], ["O", 0.6455, 0.593, 0.477], ["O", 0.3129, 0.0298, 0.58]]}, "definitions": "The barrier for holes is the channel's valence edge less the insulator's, and that for electrons is the insulator's conduction edge less the channel's. By our own rule, the glass's valence edge passes over one filled level for every 20 anions, which in oxides usually puts it 0.2 to 0.7 eV under the highest, and with nitrogen can put it further. Its conduction edge passes over up to as many empty levels that are spread over fewer than ten atoms.", "run_times": ["r²SCAN and HSE06 on the channel's crystal in our DFT code (8 atoms): 52 s on 16 vCPUs (AMD EPYC).", "melt, quench and vibrations of the glass with PET-MAD, 6 runs (105 atoms): 2,243 to 2,611 s each on 4 vCPUs (AMD EPYC).", "r²SCAN relaxation of the glass in our DFT code, 6 runs (105 atoms): 200 to 678 s each on 16 vCPUs (AMD EPYC, Intel Xeon).", "levels of the glass in our DFT code, once with HSE06 and twice with dielectric-dependent PBE0, 6 runs (105 atoms): 163 to 250 s each on 16 vCPUs (AMD EPYC).", "melt and quench of the insulator on the channel with PET-MAD, 10 runs (260 atoms): 699 to 1,397 s each on 16 vCPUs (AMD EPYC, Intel Xeon).", "r²SCAN relaxation of the stack in our DFT code, 10 runs (260 atoms): 432 to 1,750 s each on 16 vCPUs (AMD EPYC, Intel Xeon)."]}